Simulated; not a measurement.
{"formula": "CuAu5Si", "space_group": "P4/mmm", "property": "optical response and colour of a metal", "method": {"name": "r²SCAN", "program": "dft", "known_error": "In our tests on 21 metals, its reflectance near 633 nm missed the measured one by 4 percentage points in the median, but by 19 to 28 in copper, TiN and AuAl₂, and in an earlier test by 38 in VN."}, "notes": ["The spectrum is that of independent particles, without local fields or spin–orbit coupling. The free electrons' damping isn't calculated, but taken as 0.1 eV. The transitions between bands are smeared by 0.1 eV, and their lifetimes, which would smooth peaks and dips, are left out.", "A reflectance is a flat surface's at normal incidence, and the colour is that of its mirror reflection in daylight. They and ε are means over polarisations. The film is free-standing and has that mean ε, and the sunlight is AM1.5G. The sphere is far smaller than the wavelength, and a value for a range is a mean over photon energy.", "r²SCAN puts the filled d bands of Au too high, so any transitions from them begin too low, in a true metal by some tenths of an eV.", "The lowest plasmon is taken as the first energy at which ε₁ rises through zero with an ε₂ under 2, or under 5 if that zero is sharp."], "caution": "The crystal's structure or ground state is in some doubt; see the notes after the results.", "values": {"unscreened_plasma_energy_of_free_electrons_eV": 7.44, "least_unscreened_plasma_energy_over_polarisations_eV": 7.21, "polarisation_of_plasmon_and_onset": "none, as they are those of the mean ε", "lowest_plasmon_eV": null, "interband_onset_eV": null, "reflectance_percent": {"450 nm": 53, "550 nm": 70, "633 nm": 79, "650 nm": 79}, "permittivity_at_633_nm": {"ε1": -15, "ε2": 9.3}, "interband_ε2": {"0.5 eV": 84, "0.75 eV": 37, "1 eV": 23, "1.25 eV": 20, "1.5 eV": 13, "2 eV": 8.0, "3 eV": 8.2, "5 eV": 4.7}, "plasmonic_quality_−ε1/ε2_at_633_nm": 1.7, "colour_CIELAB": {"L*": 87, "a*": 3, "b*": 15, "C*": 15}, "sunlight_absorbed_by_an_opaque_piece_percent": 23, "daylight_through_a_10_nm_film_percent": 40, "width_of_hyperbolic_range_eV": 0.0, "absorption_of_a_small_sphere_in_water_um2_per_um3": {"400 to 700 nm": 26, "700 to 1350 nm": 2.3}, "mean_interband_ε2_from_800_to_2500_nm": 30}, "structure": {"cell": {"a": 4.145, "c": 6.878}, "sites": [["Cu", "1a", 0, 0, 0], ["Au", "1c", 0.5, 0.5, 0], ["Au", "4i", 0, 0.5, 0.2842], ["Si", "1b", 0, 0, 0.5]], "relaxed_in": "r²SCAN", "starting_structure": "a calculated one from the Alexandria database"}, "ground_state": {"method": "r²SCAN", "program": "dft", "energy_above_hull_meV_per_atom": 50, "magnetic_order": "none"}, "notes_on_the_results": {"notes": ["The free electrons' plasma energy is 7.44 eV (7.6 across c and 7.2 along c). The mean ε₁ first rises through zero at 5.30 eV, but with an ε₂ of 4.6 that is too damped to count as a plasmon. With such a loss a zero counts only if its width is under a fifth of its energy, and this one's width is more than that energy. The mean ε has no plasmon up to 23 eV.", "The mean ε₂ of the transitions between bands is already over 1 at 0.3 eV, the lowest energy that is looked at, so no onset is given.", "At 633 nm, depending on the polarisation, it reflects 81% across c and 75% along c, a contrast of 6 points.", "The absorption of a small sphere of it in water has no strong, clear peak between 0.5 and 5 eV, but rises to 80 μm² per μm³ by 5 eV. The sphere's plasmon needs ε₁ near −3.5 and a small ε₂.", "From 6.84 eV to 7.34 eV, ε₁ is negative for one polarisation and positive for another, and that is the widest of several such stretches. But to count as hyperbolic it has to be larger in size than ε₂ in both, and no such range is 0.05 eV wide. Within that stretch it comes nearest at 7.00 eV, where ε is −0.10 + 4.4i across c and 0.24 + 4.6i along c.", "The remaining notes are on the crystal's structure and ground state.", "Another structure of this formula, one from OQMD in space group P4/mmm too but with its atoms arranged differently, lies 16 meV per atom below the crystal."]}, "run_times": {"this_property": ["r²SCAN single point with independent-particle optics (7 atoms, 512 k-points, 98 bands, k·p interpolation between the k-points): 83 s on 4 vCPUs (Intel Xeon)."]}}